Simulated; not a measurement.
{"formula": "Sr2ScSbO6", "space_group": "P2_1/c", "property": "infrared spectrum", "method": {"name": "r²SCAN, from the harmonic vibrations at Γ and the Born charges", "program": "dft", "known_error": "In our tests of r²SCAN on 200 measured infrared and Raman lines of 41 crystals, half of the frequencies were within 1.6% and nine in ten within 7%, soft ones worst, but no intensity was compared with a measurement."}, "notes": ["By symmetry, the optical modes are 12Ag + 12Bg, seen in Raman spectra alone; and 17Au + 16Bu, seen in infrared spectra alone.", "The lines are at their harmonic, transverse frequencies. Stability away from Γ wasn't calculated. Intensities are areas, averaged over directions and for a mole of the formula as it's written. A relative one has the largest as 100, and is null where symmetry forbids the line. Brackets give the direction of the field that is absorbed. Only the main shares of the kinetic energy are given. A line with no motion named may still stretch bonds.", "The values leave out spin–orbit coupling.", "The remaining notes are on the crystal's structure and ground state.", "The gap in r²SCAN is typically 20 to 30% too narrow, by our tests."], "caution": "Some of these results are doubtful; see the notes after them.", "structure": {"cell": {"a": 5.7, "b": 5.689, "c": 9.848, "beta": 125.3}, "sites": [["Sr", "4e", 0.254, 0.0167, 0.7503], ["Sc", "2a", 0, 0, 0], ["Sb", "2d", 0.5, 0, 0.5], ["O", "4e", 0.2001, 0.0074, 0.2568], ["O", "4e", 0.2641, 0.7212, 0.0296], ["O", "4e", 0.3098, 0.2333, 0.0297]], "relaxed_in": "r²SCAN", "starting_structure": "a calculated one from the Materials Project"}, "values": {"infrared_active_lines": 33, "strongest_line_cm-1": 624, "its_intensity_km_per_mol": 1084, "total_intensity_km_per_mol": 9037, "highest_polar_longitudinal_frequency_cm-1": 757, "lines": [{"frequency_cm-1": 71, "symmetry": "Ag", "relative_intensity": null, "raman_active": true, "kinetic_energy": "Sr 54%, O 46%"}, {"frequency_cm-1": 90, "symmetry": "Bg", "relative_intensity": null, "raman_active": true, "kinetic_energy": "O 90%"}, {"frequency_cm-1": 96, "symmetry": "Au (∥ b)", "relative_intensity": 0, "raman_active": false, "kinetic_energy": "Sr 83%"}, {"frequency_cm-1": 98, "symmetry": "Bg", "relative_intensity": null, "raman_active": true, "kinetic_energy": "O 91%"}, {"frequency_cm-1": 104, "symmetry": "Bu (⊥ b)", "relative_intensity": 2, "raman_active": false, "kinetic_energy": "Sr 88%"}, {"frequency_cm-1": 111, "symmetry": "Ag", "relative_intensity": null, "raman_active": true, "kinetic_energy": "Sr 57%, O 43%"}, {"frequency_cm-1": 116, "symmetry": "Bg", "relative_intensity": null, "raman_active": true, "kinetic_energy": "Sr 96%"}, {"frequency_cm-1": 117, "symmetry": "Au (∥ b)", "relative_intensity": 10, "raman_active": false, "kinetic_energy": "Sr 81%"}, {"frequency_cm-1": 135, "symmetry": "Bu (⊥ b)", "relative_intensity": 14, "raman_active": false, "kinetic_energy": "Sb 35%, O 34%, Sr 22%"}, {"frequency_cm-1": 136, "symmetry": "Ag", "relative_intensity": null, "raman_active": true, "kinetic_energy": "Sr 98%"}, {"frequency_cm-1": 139, "symmetry": "Au (∥ b)", "relative_intensity": 28, "raman_active": false, "kinetic_energy": "Sr 56%, O 21%, Sb 21%"}, {"frequency_cm-1": 140, "symmetry": "Bg", "relative_intensity": null, "raman_active": true, "kinetic_energy": "Sr 89%"}, {"frequency_cm-1": 147, "symmetry": "Au (∥ b)", "relative_intensity": 1, "raman_active": false, "kinetic_energy": "Sb 36%, O 23%, Sr 23%"}, {"frequency_cm-1": 148, "symmetry": "Bu (⊥ b)", "relative_intensity": 20, "raman_active": false, "kinetic_energy": "Sr 39%, Sb 34%, O 19%"}, {"frequency_cm-1": 159, "symmetry": "Bu (⊥ b)", "relative_intensity": 28, "raman_active": false, "kinetic_energy": "Sr 58%, O 19%, Sb 19%"}, {"frequency_cm-1": 160, "symmetry": "Ag", "relative_intensity": null, "raman_active": true, "kinetic_energy": "Sr 81%, O 19%"}, {"frequency_cm-1": 167, "symmetry": "Bg", "relative_intensity": null, "raman_active": true, "kinetic_energy": "Sr 88%"}, {"frequency_cm-1": 183, "symmetry": "Au (∥ b)", "relative_intensity": 0, "raman_active": false, "kinetic_energy": "Sb 75%"}, {"frequency_cm-1": 204, "symmetry": "Ag", "relative_intensity": null, "raman_active": true, "kinetic_energy": "O 92%"}, {"frequency_cm-1": 241, "symmetry": "Bu (⊥ b)", "relative_intensity": 2, "raman_active": false, "kinetic_energy": "O 68%, Sc 28%"}, {"frequency_cm-1": 242, "symmetry": "Au (∥ b)", "relative_intensity": 0, "raman_active": false, "kinetic_energy": "O 74%, Sc 25%"}, {"frequency_cm-1": 242, "symmetry": "Ag", "relative_intensity": null, "raman_active": true, "kinetic_energy": "O 99%"}, {"frequency_cm-1": 258, "symmetry": "Au (∥ b)", "relative_intensity": 12, "raman_active": false, "kinetic_energy": "O 84%"}, {"frequency_cm-1": 259, "symmetry": "Au (∥ b)", "relative_intensity": 5, "raman_active": false, "kinetic_energy": "O 62%, Sc 33%"}, {"frequency_cm-1": 275, "symmetry": "Bu (⊥ b)", "relative_intensity": 44, "raman_active": false, "kinetic_energy": "O 79%"}, {"frequency_cm-1": 277, "symmetry": "Bg", "relative_intensity": null, "raman_active": true, "kinetic_energy": "O 95%"}, {"frequency_cm-1": 282, "symmetry": "Bu (⊥ b)", "relative_intensity": 66, "raman_active": false, "kinetic_energy": "O 55%, Sc 30%"}, {"frequency_cm-1": 285, "symmetry": "Au (∥ b)", "relative_intensity": 19, "raman_active": false, "kinetic_energy": "O 44%, Sc 43%"}, {"frequency_cm-1": 294, "symmetry": "Bu (⊥ b)", "relative_intensity": 60, "raman_active": false, "kinetic_energy": "O 57%, Sc 36%"}, {"frequency_cm-1": 295, "symmetry": "Au (∥ b)", "relative_intensity": 79, "raman_active": false, "kinetic_energy": "O 51%, Sc 46%"}, {"frequency_cm-1": 301, "symmetry": "Bu (⊥ b)", "relative_intensity": 80, "raman_active": false, "kinetic_energy": "O 64%, Sc 33%"}, {"frequency_cm-1": 302, "symmetry": "Au (∥ b)", "relative_intensity": 18, "raman_active": false, "kinetic_energy": "O 83%"}, {"frequency_cm-1": 322, "symmetry": "Bu (⊥ b)", "relative_intensity": 8, "raman_active": false, "kinetic_energy": "O 93%"}, {"frequency_cm-1": 330, "symmetry": "Ag", "relative_intensity": null, "raman_active": true, "kinetic_energy": "O 100%"}, {"frequency_cm-1": 355, "symmetry": "Au (∥ b)", "relative_intensity": 3, "raman_active": false, "kinetic_energy": "Sc 45%, Sb 40%"}, {"frequency_cm-1": 358, "symmetry": "Bg", "relative_intensity": null, "raman_active": true, "kinetic_energy": "O 99%"}, {"frequency_cm-1": 360, "symmetry": "Bu (⊥ b)", "relative_intensity": 19, "raman_active": false, "kinetic_energy": "Sc 40%, Sb 39%, O 21%"}, {"frequency_cm-1": 364, "symmetry": "Bu (⊥ b)", "relative_intensity": 25, "raman_active": false, "kinetic_energy": "Sb 38%, Sc 36%, O 25%"}, {"frequency_cm-1": 399, "symmetry": "Bg", "relative_intensity": null, "raman_active": true, "kinetic_energy": "O 99%"}, {"frequency_cm-1": 405, "symmetry": "Bu (⊥ b)", "relative_intensity": 0, "raman_active": false, "kinetic_energy": "O 37%, Sc 34%, Sb 23%"}, {"frequency_cm-1": 409, "symmetry": "Ag", "relative_intensity": null, "raman_active": true, "kinetic_energy": "O 100%"}, {"frequency_cm-1": 417, "symmetry": "Ag", "relative_intensity": null, "raman_active": true, "kinetic_energy": "O 100%"}, {"frequency_cm-1": 418, "symmetry": "Au (∥ b)", "relative_intensity": 0, "raman_active": false, "kinetic_energy": "O 48%, Sc 27%, Sb 21%"}, {"frequency_cm-1": 443, "symmetry": "Bg", "relative_intensity": null, "raman_active": true, "kinetic_energy": "O 100%"}, {"frequency_cm-1": 490, "symmetry": "Au (∥ b)", "relative_intensity": 0, "raman_active": false, "kinetic_energy": "O 64%, Sc 22%"}, {"frequency_cm-1": 563, "symmetry": "Ag", "relative_intensity": null, "raman_active": true, "kinetic_energy": "O 100%", "motion": "stretches Sb–O and Sc–O"}, {"frequency_cm-1": 563, "symmetry": "Bg", "relative_intensity": null, "raman_active": true, "kinetic_energy": "O 100%", "motion": "stretches Sb–O and Sc–O"}, {"frequency_cm-1": 566, "symmetry": "Ag", "relative_intensity": null, "raman_active": true, "kinetic_energy": "O 100%", "motion": "stretches Sb–O and Sc–O"}, {"frequency_cm-1": 617, "symmetry": "Au (∥ b)", "relative_intensity": 0, "raman_active": false, "kinetic_energy": "O 93%", "motion": "stretches Sb–O and Sc–O"}, {"frequency_cm-1": 619, "symmetry": "Bu (⊥ b)", "relative_intensity": 0, "raman_active": false, "kinetic_energy": "O 94%", "motion": "stretches Sb–O and Sc–O"}, {"frequency_cm-1": 624, "symmetry": "Au (∥ b)", "relative_intensity": 100, "raman_active": false, "kinetic_energy": "O 94%", "motion": "stretches Sb–O and Sc–O"}, {"frequency_cm-1": 628, "symmetry": "Bu (⊥ b)", "relative_intensity": 97, "raman_active": false, "kinetic_energy": "O 94%", "motion": "stretches Sb–O and Sc–O"}, {"frequency_cm-1": 629, "symmetry": "Au (∥ b)", "relative_intensity": 0, "raman_active": false, "kinetic_energy": "O 94%", "motion": "stretches Sb–O and Sc–O"}, {"frequency_cm-1": 636, "symmetry": "Bu (⊥ b)", "relative_intensity": 92, "raman_active": false, "kinetic_energy": "O 95%", "motion": "stretches Sb–O and Sc–O"}, {"frequency_cm-1": 725, "symmetry": "Bg", "relative_intensity": null, "raman_active": true, "kinetic_energy": "O 99%", "motion": "stretches Sb–O and Sc–O"}, {"frequency_cm-1": 760, "symmetry": "Bg", "relative_intensity": null, "raman_active": true, "kinetic_energy": "O 100%", "motion": "stretches Sb–O and Sc–O"}, {"frequency_cm-1": 778, "symmetry": "Ag", "relative_intensity": null, "raman_active": true, "kinetic_energy": "O 100%", "motion": "stretches Sb–O and Sc–O"}]}, "ground_state": {"method": "r²SCAN", "program": "dft", "energy_above_hull_meV_per_atom": 0, "magnetic_order": "none"}, "notes_on_the_results": {"notes": ["The second strongest line, at 628 cm⁻¹, is 97% as strong as the strongest, so a small error could make them change places.", "The Born charges, as means over directions and each element's atoms, are 2.50 for Sr, 4.27 for Sc, 5.00 for Sb and −2.38 for O."]}, "run_times": {"this_property": ["r²SCAN DFPT Γ-point phonons, permittivity and Born charges with their ground state (20 atoms, 36 k-points, further k-points of its own for the field's response): 43 s on 16 vCPUs (AMD EPYC)."]}}